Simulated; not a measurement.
{"film": "amorphous SiO₂ of ordinary density, built by bond switching", "guest": "Ni", "method": "Plane-wave PAW DFT in our DFT code, at Γ, in fixed periodic cells with one added atom of the guest. Many starts were proposed by a learned potential, and r²SCAN found every structure here, with a cutoff of 330 eV, coarse grids and a held total spin. Energies are single points at those structures, with a free spin and the program's search for lower electronic states, in r²SCAN, r²SCAN+rVV10 and PBEsol at 570 eV, and in HSE06 and DD-PBE0 at 510 eV. (The cutoffs are smooth, and the program's warnings quote their upper ends, 10% higher.) Another method may prefer another site, spin or path than r²SCAN's. DD-PBE0 is PBE0 with 1/ε∞ of exact exchange, here 0.47. A full shell with a wide gap was tested for a magnetic state only in r²SCAN. There is no spin–orbit coupling, and no thermal or zero-point term. A cell's highest filled and lowest empty Kohn–Sham levels are given where they lie at the guest, shifted for its images, which can put them outside the gap.", "cells": "The film is modelled by 5 periodic cells, with no surface, which were chosen from 12 for a low energy and a wide gap. Each was built from chosen groups, with no dangling bond, by Wooten, Winer and Weaire's bond switching on our own rough springs, at a chosen 2.2 g/cm³, so its chemistry is assumed, and a deposited film has more defects. The learned potential PET-MAD-S 1.6 then relaxed each, with or without a brief anneal, and kept whichever of 50 or more local disturbances lowered it, and r²SCAN+rVV10 relaxed it to zero stress. This record uses 2 of them.", "check_against_measurements": "We found no measured energy of solution or charge level to check these against. Ten ions' bonds in silica, two silicate glasses and As₂Se₃ were a mean of 3.7% from those in X-ray absorption, and mostly too long, which missed our mark of 3%. The measured ions have compensating charges nearby, which these lack, and six are in a glass of another composition.", "known_errors": "Cells scatter by a median 0.14 eV, and in 10 trials another seed's first search moved the stablest energy by a mean of 0.15 eV (each about 6% of a typical one), and at worst by 0.65 eV. In cells four times as large, 9 energies at charge +1 moved by a mean of 0.02 eV (about 1%), 16 at +2 by 0.10 eV (2%), and 10 at higher charges by 0.25 eV (5%), and at worst by 0.53 eV. About a tenth of charged sites have a potential that is centred away from the guest, and can be further off. VASP's r²SCAN, at the same structures, differed from 21 energies of solution by a mean of 0.04 eV (1.5%). A search twice as hard found a site over 0.1 eV lower for 16 of 81 charges, and ended that much higher for 3. Real films have rarer and deeper sites, and other defects, than a few small cells do, and their density may differ.", "film_alone": {"atoms_in_a_cell": {"Si": 36, "O": 72}, "density_g_per_cm3": 2.27, "r²SCAN_permittivity_at_Γ_as_a_median_of_three_cells": {"static": 3.81, "optical": 2.13}, "gap_at_Γ_eV": {"r²SCAN": 6.45, "r²SCAN+rVV10": 6.32, "PBEsol": 5.72, "HSE06": 7.55, "DD-PBE0": 10.63}}, "definitions": "An energy of solution is that of moving one atom from its own crystal (ferromagnetic fcc Ni, relaxed in each semilocal method on a dense mesh), or from the vacuum, to the lowest site found in a cell. Any electrons go to or from the middle of that method's gap. A real contact sets another Fermi level, and each eV higher adds the charge × 1 eV, so a negative energy needn't mean that the metal dissolves. A charge is the whole cell's, and needn't be the guest's oxidation state. Its images are corrected by Kumagai and Oba's scheme. Charges from −1 to +3 were tried. A learned potential relaxed over 100 starts in a cell, in its voids and its bonds, and at each charge r²SCAN relaxed the lowest few and some others. The guest replaces no atom, so a slow reaction with the film could end lower. A charge has values only if r²SCAN leaves no loose electron, hole or spin in the film in at least half of the cells, though the film's own bonds may take up or give a pair of electrons. A level under 0 or over the gap lies in a band. Two of the film's atoms count as bonded up to 0.33 Å over their covalent radii's sum, unless both are Si, Ge, B or P and they share two or more N, O or C neighbours. A bond is listed as broken or made only if their distance also changes by over 0.5 Å, and a metal's contacts with metals, Si or Ge aren't listed.", "stablest_charge_at_mid-gap": {"r²SCAN": "+1", "r²SCAN+rVV10": "+1", "PBEsol": "0", "HSE06": "+1", "DD-PBE0": "+1"}, "its_mean_energy_of_solution_eV": {"from_its_crystal": {"r²SCAN": 2.41, "r²SCAN+rVV10": 2.35, "PBEsol": 2.93}, "from_the_free_atom": {"r²SCAN": -2.18, "r²SCAN+rVV10": -2.5, "PBEsol": -2.53, "HSE06": -2.14, "DD-PBE0": -2.16}}, "references'_moments_μB": {"the_free_atom": 2.0, "an_atom_of_its_crystal": {"r²SCAN": 0.7, "r²SCAN+rVV10": 0.7, "PBEsol": 0.6}}, "mean_charge_levels_over_the_valence_edge_eV": {"r²SCAN": {"+2/+1": 1.53, "+1/0": 3.68, "0/−1": 5.06}, "r²SCAN+rVV10": {"+2/+1": 1.53, "+1/0": 3.68, "0/−1": 5.03}, "PBEsol": {"+2/+1": 0.8, "+1/0": 2.81, "0/−1": 5.01}, "HSE06": {"+2/+1": 2.3, "+1/0": 5.0, "0/−1": 5.71}, "DD-PBE0": {"+2/+1": 4.65, "+1/−1": 7.47}}, "methods_agree_on": {"the_stablest_charge": false, "the_sign_from_its_crystal": true, "the_sign_from_the_free_atom": true}, "by_charge": {"−1": {"mean_from_its_crystal_eV": {"r²SCAN": 4.71, "r²SCAN+rVV10": 4.74, "PBEsol": 5.07}, "mean_from_the_free_atom_eV": {"r²SCAN": 0.12, "r²SCAN+rVV10": -0.11, "PBEsol": -0.39, "HSE06": 1.02, "DD-PBE0": 2.15}, "r²SCAN_lowest_sites": {"cell 1": {"from_its_crystal_eV": 4.82, "charge_correction_in_that_eV": 0.32, "film's_bonds_changed": {"broken": {"Si–O": 1}, "made": {"Si–O": 1}}, "neighbours_Å": "O 2.00, Si 2.18", "guest's_Bader_charge_e": 0.07, "cell's_moment_μB": 1.0, "guest's_Hirshfeld_moment_μB": 1.01, "highest_filled_level": {"over_the_film's_valence_edge_eV": 4.42, "share_on_the_guest": 0.89}, "lowest_empty_level": {"over_the_film's_valence_edge_eV": 5.66, "share_on_the_guest": 0.95}, "atoms_within_3.6_Å_of_the_guest_xyz": "O -0.21 -1.71 -1.01; Si 0.03 2.18 0.00; Si -1.78 -2.07 -1.43; O 1.33 2.72 -0.87; O -1.31 2.77 -0.74; O 2.34 -2.08 -0.54; Si 1.09 -2.69 -1.35; O -2.79 -1.67 -0.25; O 0.23 3.03 1.42; O -2.12 -1.10 -2.65"}, "cell 2": {"from_its_crystal_eV": 4.6, "charge_correction_in_that_eV": 0.42, "film's_bonds_changed": {"broken": {"Si–O": 1}}, "neighbours_Å": "O 1.83, Si 2.13, O 2.16", "guest's_Bader_charge_e": 0.26, "cell's_moment_μB": 1.0, "guest's_Hirshfeld_moment_μB": 0.89, "highest_filled_level": {"over_the_film's_valence_edge_eV": 5.45, "share_on_the_guest": 0.88}, "lowest_empty_level": {"over_the_film's_valence_edge_eV": 7.18, "share_on_the_guest": 0.62}, "atoms_within_3.6_Å_of_the_guest_xyz": "O -1.50 0.17 -1.04; Si 1.40 -1.51 0.55; O 1.60 1.43 0.26; Si -2.15 -0.98 -1.88; O 1.57 -2.59 -0.70; O 2.95 -0.83 0.70; Si 2.91 0.75 0.99; O -0.19 3.07 -0.85; Si 1.37 2.88 -0.43; O 1.31 -2.63 1.80; O -3.08 -1.18 1.25; O -1.66 -2.54 -1.83"}}}, "0": {"mean_from_its_crystal_eV": {"r²SCAN": 2.87, "r²SCAN+rVV10": 2.87, "PBEsol": 2.93}, "mean_from_the_free_atom_eV": {"r²SCAN": -1.72, "r²SCAN+rVV10": -1.98, "PBEsol": -2.53, "HSE06": -0.92, "DD-PBE0": 0.07}, "r²SCAN_lowest_sites": {"cell 1": {"from_its_crystal_eV": 3.13, "film's_bonds_changed": "none", "neighbours_Å": "O 1.79, O 1.83, Si 2.14", "guest's_Bader_charge_e": 0.1, "cell's_moment_μB": 0, "highest_filled_level": {"over_the_film's_valence_edge_eV": 3.34, "share_on_the_guest": 0.92}, "lowest_empty_level": {"over_the_film's_valence_edge_eV": 6.18, "share_on_the_guest": 0.41}, "atoms_within_3.6_Å_of_the_guest_xyz": "O -0.40 1.55 0.79; O 0.53 -1.67 -0.55; Si -0.81 0.15 1.97; Si 1.71 -2.30 0.45; Si -0.60 -2.51 -1.43; Si -1.25 2.75 0.12; O 2.64 -1.13 0.97; O -0.93 -1.43 2.52; O 0.30 0.70 3.02; O -0.84 -1.60 -2.74; O -2.40 2.10 -0.83; O -2.28 0.77 2.39; O -3.32 -0.44 -0.70; O -1.99 -2.72 -0.66"}, "cell 2": {"from_its_crystal_eV": 2.61, "film's_bonds_changed": {"broken": {"Si–O": 1}}, "neighbours_Å": "O 1.75, O 1.89, Si 2.12", "guest's_Bader_charge_e": 0.12, "cell's_moment_μB": 0, "highest_filled_level": {"over_the_film's_valence_edge_eV": 3.26, "share_on_the_guest": 0.84}, "lowest_empty_level": {"over_the_film's_valence_edge_eV": 5.55, "share_on_the_guest": 0.51}, "atoms_within_3.6_Å_of_the_guest_xyz": "O -1.29 -1.11 -0.42; O 1.37 1.25 0.36; Si 1.28 -1.63 0.47; O -0.42 2.77 -0.76; Si 1.16 2.71 -0.38; O 2.75 -0.93 0.71; Si 2.75 0.65 1.08; O 1.33 -2.70 -0.72; Si -2.23 -1.42 -1.66; O 0.97 -2.55 1.77; O -1.67 2.80 1.51"}}}, "+1": {"mean_from_its_crystal_eV": {"r²SCAN": 2.41, "r²SCAN+rVV10": 2.35, "PBEsol": 2.97}, "mean_from_the_free_atom_eV": {"r²SCAN": -2.18, "r²SCAN+rVV10": -2.5, "PBEsol": -2.49, "HSE06": -2.14, "DD-PBE0": -2.16}, "r²SCAN_lowest_sites": {"cell 1": {"from_its_crystal_eV": 2.29, "charge_correction_in_that_eV": 0.41, "film's_bonds_changed": "none", "neighbours_Å": "O 2.02, O 2.06, O 2.08, O 2.12", "guest's_Bader_charge_e": 0.77, "cell's_moment_μB": 1.0, "guest's_Hirshfeld_moment_μB": 0.94, "highest_filled_level": {"over_the_film's_valence_edge_eV": 2.78, "share_on_the_guest": 0.91}, "lowest_empty_level": {"over_the_film's_valence_edge_eV": 4.99, "share_on_the_guest": 0.83}, "atoms_within_3.6_Å_of_the_guest_xyz": "O 0.33 1.82 0.81; O -1.81 -0.39 0.89; O 0.82 -0.03 -1.91; O -0.18 -1.97 -0.77; Si 0.37 -1.57 -2.25; Si -2.70 0.73 0.04; O -2.47 0.65 -1.55; Si 0.15 -3.15 0.31; Si 1.73 2.15 1.63; O -2.26 2.21 0.50; Si -0.90 2.96 0.90; Si -2.25 -1.94 1.28; O -0.85 -2.74 1.50; Si 0.87 1.29 -2.88; O -0.50 2.13 -2.62; O 1.72 -2.95 0.64; O 3.02 1.79 0.75"}, "cell 2": {"from_its_crystal_eV": 2.54, "charge_correction_in_that_eV": 0.42, "film's_bonds_changed": "none", "neighbours_Å": "O 2.00, O 2.08, O 2.10", "guest's_Bader_charge_e": 0.77, "cell's_moment_μB": 1.0, "guest's_Hirshfeld_moment_μB": 0.97, "highest_filled_level": {"over_the_film's_valence_edge_eV": 2.52, "share_on_the_guest": 0.92}, "lowest_empty_level": {"over_the_film's_valence_edge_eV": 4.16, "share_on_the_guest": 0.84}, "atoms_within_3.6_Å_of_the_guest_xyz": "O 0.34 -1.67 -1.05; O -0.88 1.74 0.72; O 1.97 0.63 -0.40; O 0.33 2.22 -1.57; Si -0.94 2.70 -0.66; Si 1.90 2.07 -1.18; Si -0.95 -2.00 -2.11; Si 1.72 -2.50 -0.56; O -2.27 -1.68 -1.25; O -1.37 0.35 2.86; Si -1.84 1.70 2.09; Si 3.31 -0.13 0.19; O -0.86 -2.94 1.54; O 3.05 -1.61 -0.40"}}}, "+2": {"mean_from_its_crystal_eV": {"r²SCAN": 4.11, "r²SCAN+rVV10": 3.98, "PBEsol": 5.03}, "mean_from_the_free_atom_eV": {"r²SCAN": -0.48, "r²SCAN+rVV10": -0.87, "PBEsol": -0.43, "HSE06": -0.66, "DD-PBE0": -1.5}, "r²SCAN_lowest_sites": {"cell 1": {"from_its_crystal_eV": 4.03, "charge_correction_in_that_eV": 1.65, "film's_bonds_changed": "none", "neighbours_Å": "O 2.00, O 2.04, O 2.04, O 2.05, O 2.12", "guest's_Bader_charge_e": 1.37, "cell's_moment_μB": 2.0, "guest's_Hirshfeld_moment_μB": 1.72, "lowest_empty_level": {"over_the_film's_valence_edge_eV": 0.41, "share_on_the_guest": 0.88}, "atoms_within_3.6_Å_of_the_guest_xyz": "O 0.95 -0.08 -1.75; O 0.45 1.73 0.99; O -1.59 -0.40 1.22; O 0.08 -1.97 -0.55; O -1.70 0.77 -1.00; Si -2.48 0.78 0.45; Si 0.61 -1.68 -2.08; Si -2.02 -2.00 1.54; Si 1.16 1.23 -2.76; Si 0.39 -3.21 0.53; O -2.17 2.23 1.03; Si -0.73 2.95 1.25; O -0.58 -2.75 1.73; Si 1.89 2.07 1.82; O -0.20 2.12 -2.64; Si -1.72 1.59 -2.47"}, "cell 2": {"from_its_crystal_eV": 4.19, "charge_correction_in_that_eV": 1.68, "film's_bonds_changed": "none", "neighbours_Å": "O 1.99, O 2.00, O 2.02, O 2.05, O 2.10", "guest's_Bader_charge_e": 1.34, "cell's_moment_μB": 2.0, "guest's_Hirshfeld_moment_μB": 1.69, "lowest_empty_level": {"over_the_film's_valence_edge_eV": 0.52, "share_on_the_guest": 0.84}, "atoms_within_3.6_Å_of_the_guest_xyz": "O -1.59 -1.13 0.38; O -1.21 1.53 -0.40; O 1.87 0.74 -0.17; O 0.20 0.44 -1.99; O 0.80 -1.75 0.83; Si -0.71 -2.09 1.42; Si 1.85 0.72 -1.85; Si -0.92 1.65 -2.03; Si 2.83 0.81 1.24; Si -1.65 2.75 0.63; O -0.85 -1.44 2.86; Si -3.25 -0.89 0.17; O -1.88 1.99 2.02; Si 2.40 -2.16 1.22; O 2.02 1.55 2.43; O 3.04 -0.74 1.66; O 2.42 -0.61 -2.53"}}}}, "charges_with_no_value": {"+3": "In r²SCAN a hole lies in the film, or in a new bond between its anions, in most or all of the cells."}, "run_times": ["the guest's starting places, by geometry alone, 2 runs: 33 to 34 s each on 4 vCPUs (Intel Xeon).", "relaxations with a learned potential, and not DFT, 20 runs (109 atoms): 5 to 23 s each on one shared H100.", "relaxations at each charge, in r²SCAN at the searches' cutoff, in our DFT code, 2 runs (109 atoms): 168 to 175 s each on one H100.", "single points in r²SCAN, then r²SCAN+rVV10, then PBEsol, with the search for lower states, in our DFT code, 10 runs (108 to 109 atoms): 51 to 326 s each on 8 vCPUs (AMD EPYC, AMD EPYC 9755).", "single points in HSE06, then DD-PBE0, with the search for lower states, in our DFT code, 2 runs (108 atoms): 14 to 21 s each on one H200.", "relaxations at each charge, in r²SCAN at the searches' cutoff, in our DFT code, 2 runs (109 atoms): 648 to 884 s each on 4 vCPUs (AMD EPYC, AMD EPYC 9755).", "single points in HSE06, then DD-PBE0, with the search for lower states, in our DFT code, 8 runs (109 atoms): 29 to 67 s each on one H100.", "relaxations of the film with the guest taken out, in r²SCAN at the searches' cutoff, in our DFT code, 2 runs (108 atoms): 140 to 218 s each on 4 vCPUs (AMD EPYC, AMD EPYC 9755).", "the free atom in r²SCAN, in our DFT code (1 atoms): 366 s on 8 vCPUs (AMD EPYC).", "the free atom in r²SCAN+rVV10, in our DFT code (1 atoms): 402 s on 8 vCPUs (AMD EPYC).", "the free atom in PBEsol, in our DFT code (1 atoms): 344 s on 8 vCPUs (AMD EPYC).", "the free atom in HSE06, in our DFT code (1 atoms): 171 s on 8 vCPUs (AMD EPYC).", "the free atom in DD-PBE0, in our DFT code (1 atoms): 137 s on 8 vCPUs (AMD EPYC).", "the guest's own crystal, relaxed in r²SCAN, in our DFT code (1 atoms): 9 s on 8 vCPUs (AMD EPYC).", "the guest's own crystal, relaxed in r²SCAN+rVV10, in our DFT code (1 atoms): 8 s on 8 vCPUs (AMD EPYC).", "the guest's own crystal, relaxed in PBEsol, in our DFT code (1 atoms): 8 s on 8 vCPUs (AMD EPYC)."]}